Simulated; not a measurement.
{"property": "migration barrier of a dopant or an impurity", "host": "InGaAs2", "host_structure": "ordered zinc-blende", "guest": "Br", "defect": "interstitial Br", "charge": -1, "unpaired_electrons": 0, "choice_of_charge": "A rough first look in r²SCAN tried the charges +1 and −1. This one was taken as the usual ion. It needn't be the stable one at a given Fermi level.", "definition": "The highest point of the lowest path that was found on which the guest can travel without end in at least one direction, counted from the defect's lowest form (a form is a relaxed local minimum), at a fixed charge and spin. As for diffusion in equilibrium, the path needn't pass through that form, though a guest that starts there has to get out of it first. The guest may take a host atom's site while that atom stays beside it (within 3.3 Å for the lowest form, unless the path has a lower one, and about 4.7 Å on the way, or 0.3 Å more in the larger cell). It leaves out the energy to form the defect, and any trapping at others.", "method": "Plane-wave PAW DFT in our DFT code, on the host's r²SCAN lattice, with the supercell fixed and all atoms free. Forms were relaxed from many starts and joined by climbing-image elastic bands, in r²SCAN at 420 eV, in 64 sites with 2×2×2 k-points. The search then went on from its low forms and hops in 144 sites with one mean-value k-point. In all it took 106 relaxations and 82 bands in r²SCAN. r²SCAN's barrier is from single points on the deciding structures, at 520 eV with 2×2×2 k-points. HSE06's adds to each of those the change from r²SCAN to HSE06 in the 64-site cell, where both relaxed the forms and the bands. HSE06 had no search of its own. The barrier has no spin polarisation. Single points at 420 eV, with the searches' k-points, then tested the lowest form and the highest saddle against r²SCAN's triplet and, if that lay under 2.5 eV above, against a start with opposite spins. Warnings about magnetism can come from those. A charged cell has a uniform background, and no correction, which would nearly cancel in a barrier. There is no zero-point, thermal, spin–orbit or added dispersion term.", "known_errors": "Against measured barriers of interstitials, r²SCAN missed 13 in covalent semiconductors, mostly silicon, by 0.11 eV on average (at worst 0.75 too low); 5 of H, Li and He in TiO₂, SnO₂ and In₂O₃ by 0.42 eV on average (at worst 1.15 too low); and 10 loosely measured ones, most in nitrides, by 0.43 eV on average (at worst 1.15 too low). HSE06 did about as well. None was of a halogen or in HfO₂, ZrO₂ or Al₂O₃, and a measured barrier can include trapping or be along a harder direction. The search can miss a lower form or path. A second one, with other random starts and twice the effort, moved 3 of 97 barriers by over 0.1 eV. VASP, on the same structures, came within 0.02 eV of 18 r²SCAN barriers of closed-shell defects in hosts with a gap, on average, and 0.11 at worst.", "migration_barrier_eV": {"r2SCAN": 0.98, "HSE06": 0.97}, "r2SCAN_barrier_is_for_travel": "within the (0 0 1) plane", "directions": {"about": "These are r²SCAN's as relaxed, and those by extent count from form A. Directions and planes are in the conventional cell, and stand for their equivalents, which together may span more dimensions than one path does. All but the lowest had a lighter search, and so are upper bounds.", "r2SCAN_barriers_by_extent_of_travel_eV": {"within the (0 0 1) plane": 0.98, "in all three dimensions": 1.37}}, "path": {"about": "Structures and energies here are r²SCAN's as relaxed, before the final single points, and energies count from form A. A letter stands for all of a form's copies by symmetry, and a hop may be taken either way. Up to five of the lowest forms are listed, with those on the path. Other atoms than those named may lie well off their sites.", "forms": {"A": {"r2SCAN_energy_eV": 0.0, "is": "Br between the sites, with a displaced As atom 3.0 Å from it. Nearest to the guest are 1 Ga at 2.33 Å."}, "B": {"r2SCAN_energy_eV": 0.64, "is": "Br between the sites. Nearest to the guest are 1 Ga at 2.44 Å, 2 As at 2.83 to 2.94 Å and 2 In at 3.03 to 3.04 Å."}, "C": {"r2SCAN_energy_eV": 0.66, "is": "Br between the sites. Nearest to the guest are 4 As at 2.92 Å, 2 Ga at 2.92 to 2.93 Å and 4 In at 2.93 to 2.94 Å."}, "D": {"r2SCAN_energy_eV": 0.82, "is": "Br between the sites. Nearest to the guest are 2 Ga at 2.61 Å, 2 In at 2.68 Å and 6 As at 3.09 to 3.14 Å."}, "E": {"r2SCAN_energy_eV": 1.03, "is": "Br between the sites. Nearest to the guest are 1 In at 2.53 Å, 1 Ga at 3.00 Å, 1 In at 3.02 Å and 2 As at 3.03 to 3.14 Å."}}, "hops": [{"hop": 1, "between": ["B", "A"], "largest_moves": "As by 1.6 Å and Br by 1.3 Å", "r2SCAN_energies_along_it_eV": [0.64, 0.73, 0.54, 0.21, 0.05, 0.0]}, {"hop": 2, "between": ["B", "D"], "largest_moves": "Br by 2.2 Å", "r2SCAN_energies_along_it_eV": [0.64, 0.72, 0.87, 0.98, 0.89, 0.82], "is_the_highest": true}], "a_sequence_of_hops_that_repeats": [1, 2, 2, 1], "at_the_highest_saddle": "Nearest to the guest are 1 Ga at 2.45 Å, 2 In at 2.71 to 2.73 Å, 1 Ga at 2.89 Å and 2 As at 2.97 to 3.06 Å."}, "r2SCAN_as_relaxed_by_sites_in_the_supercell_eV": {"64": 0.96, "144": 0.98, "64, for the larger cell's form and saddle": 0.97}, "structures": {"about": "The cells are the host's r²SCAN ones. The atoms are those within 4.5 Å of the guest, in Å from it, as r²SCAN relaxed them. The saddle needn't lie beside the lowest form.", "space_group": "P-4m2 (115)", "conventional_cell_ang": [[4.153, 0.0, 0.0], [0.0, 4.153, 0.0], [0.0, 0.0, 5.924]], "supercell_ang": [[12.458, 0.0, 11.847], [0.0, 12.458, 11.847], [0.0, -12.458, 11.847]], "lowest_form": ["Br 0.00 0.00 0.00", "Ga 1.62 0.00 1.67", "As -2.83 -0.01 -1.11", "In -1.37 2.06 -1.80", "In -1.37 -2.07 -1.79", "As 3.36 -0.01 -0.02", "As 1.03 2.12 2.77", "As 1.03 -2.12 2.77", "Ga -3.54 -0.01 1.18", "As 0.85 2.06 -3.23", "As 0.85 -2.07 -3.23", "In 2.95 2.04 -1.64", "In 2.96 -2.05 -1.64", "As -1.17 4.06 -0.08", "As -1.17 -4.07 -0.08", "Ga 0.93 4.10 1.27", "Ga 0.93 -4.11 1.27"], "highest_saddle": ["Br 0.00 0.00 0.00", "Ga 1.62 0.51 -1.77", "In -0.42 2.22 1.49", "In -0.31 -2.30 1.44", "Ga -2.45 0.04 -1.55", "As 1.77 -2.37 -0.25", "As 1.73 2.51 -0.21", "As -0.46 -0.02 3.09", "As -0.46 0.12 -3.13", "As -2.48 -2.12 -0.17", "As -2.52 2.18 -0.17"]}, "warnings_in_any_run_including_those_set_aside": {"cutoff_below_recommended": "The cutoff of 420 eV is below the recommended 500 eV.", "barrier_in_doubt": "The path is highest at an end point, so it has no barrier, to the accuracy of force_tolerance.", "neb_end_point": "The first end point has a residual force of 0.111 eV/Å, so the barrier from this end point is underestimated.", "lost_moment": "An atom or the cell lost its initial magnetic moment."}, "run_times": ["a first look at one charge, with several r²SCAN relaxations side by side, in our DFT code (65 atoms): 854 s on 16 vCPUs (AMD EPYC).", "a stretch of the search, which is many r²SCAN relaxations and elastic bands, in our DFT code, 8 runs (65 to 145 atoms): 537 to 6,292 s each on 16 vCPUs (AMD EPYC).", "r²SCAN single point, in our DFT code, 2 runs (65 atoms): 71 to 73 s each on 16 vCPUs (AMD EPYC).", "r²SCAN single point, at the higher cutoff and on the finer mesh, in our DFT code, 2 runs (145 atoms): 304 to 315 s each on 16 vCPUs (AMD EPYC).", "relaxations in r²SCAN and then in HSE06, in our DFT code (65 atoms): 442 s on 16 vCPUs (AMD EPYC).", "elastic bands in r²SCAN and then in HSE06, with their ends' relaxations, in our DFT code (65 atoms): 2,014 s on 16 vCPUs (AMD EPYC).", "HSE06 single point, in our DFT code (65 atoms): 292 s on 16 vCPUs (AMD EPYC).", "r²SCAN single points that test a closed shell against spin-polarised states, in our DFT code (145 atoms): 584 s on 16 vCPUs (AMD EPYC).", "r²SCAN and HSE06 single points that test a closed shell against spin-polarised states, in our DFT code, 2 runs (65 atoms): 2,067 to 2,126 s each on 16 vCPUs (AMD EPYC)."]}